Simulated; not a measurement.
{"formula": "AgTe2Se4", "space_group": "P-1", "property": "relaxed structure and formation energy", "method": {"name": "r²SCAN+rVV10", "program": "dft"}, "notes": ["The values with spin–orbit coupling rest on a further run, with no atom moved. All the others leave it out.", "The hull is built from a list of measured and predicted phases of these elements, in the same method. Most of those were relaxed by a learned potential and then loosely by DFT, which in a few left the potential's cell as it was.", "In our tests the cohesive energies of 22 transition metals missed by 0.4 eV per atom on average, and a compound carries its elements' errors in proportion.", "The states at the Fermi level are averaged over about 0.1 eV.", "A label such as Te1 counts that element's sites, in the structure's order.", "The formation energy is relative to fcc Ag, trigonal Te and trigonal Se.", "Our list of phases has no other structure of this formula, so none was compared."], "structure": {"cell": {"a": 4.094, "b": 6.833, "c": 7.122, "alpha": 71.03, "beta": 84.17, "gamma": 88.77}, "sites": [["Ag", "1a", 0, 0, 0], ["Te", "1e", 0.5, 0.5, 0], ["Te", "1g", 0, 0.5, 0.5], ["Se", "2i", 0.0303, 0.7393, 0.7496], ["Se", "2i", 0.4412, 0.7758, 0.2198]], "relaxed_in": "r²SCAN+rVV10", "before_relaxation": {"source": "a calculated one from the Alexandria database", "space_group": "P-1", "cell": {"a": 4.18, "b": 7.002, "c": 7.135, "alpha": 70.41, "beta": 85.26, "gamma": 87.87}, "sites": [["Ag", "1a", 0, 0, 0], ["Te", "1e", 0.5, 0.5, 0], ["Te", "1g", 0, 0.5, 0.5], ["Se", "2i", 0.0155, 0.7355, 0.7538], ["Se", "2i", 0.4424, 0.7654, 0.2246]]}}, "values": {"formation_energy_eV_per_atom": 0.018, "energy_above_hull_meV_per_atom": 65, "cohesive_energy_eV_per_atom": 2.69, "band_gap_eV": 0.0, "states_at_fermi_level_per_eV_per_atom": 0.38, "unenhanced_sommerfeld_coefficient_mJ_per_K2_per_mol_of_atoms": 0.89, "density_g_per_cm3": 6.01, "volume_Å3_per_atom": 26.78, "magnetic_order": "none", "formation_energy_with_spin_orbit_eV_per_atom": 0.023, "band_gap_with_spin_orbit_eV": 0.0, "states_at_fermi_level_with_spin_orbit_per_eV_per_atom": 0.38, "dimensions_of_bonding": 3, "is_polar": false, "nearest_neighbours_Å": {"Ag–Se": 2.64, "Te–Se": 2.79}, "neighbours": {"Ag": "6 Se (2 at 2.64, 2 at 2.81 and 2 at 2.90 Å) [AgSe₆ octahedron, angles 83 to 97°]", "Te1": "6 Se (2 at 2.81, 2 at 2.84 and 2 at 2.87 Å) [TeSe₆ octahedron]", "Te2": "6 Se (4 at 2.79 and 2 at 3.33 Å)", "Se1": "3 Te (1 at 2.79, 1 at 2.84 and 1 at 2.87 Å) and 1 Ag at 2.90 Å", "Se2": "2 Ag at 2.64 and 2.81 Å and 3 Te (1 at 2.79, 1 at 2.81 and 1 at 3.33 Å)"}, "lowest_mixture_of_other_formulas": [{"formula": "AgSe2", "space_group": "Pa-3", "share_of_atoms": 0.429, "formation_energy_eV_per_atom": -0.088, "structure_is_by_analogy": true}, {"formula": "Te2Se", "space_group": "C2", "share_of_atoms": 0.286, "formation_energy_eV_per_atom": -0.019, "structure_is_from": "our own calculations"}, {"formula": "TeSe2", "space_group": "C2", "share_of_atoms": 0.286, "formation_energy_eV_per_atom": -0.014, "structure_is_from": "the Materials Project"}], "energy_above_that_mixture_meV_per_atom": 65}, "notes_on_the_results": {"notes": ["DFT reaches this structure both by itself and after a learned potential has taken the relaxation's first steps. No distortion of lower symmetry was looked for, except any that an order of spins or orbitals brings, so the crystal may be unstable against one.", "Through its 6 Se, Ag shares edges with 2 Ag and 6 Te, and corners with 6 Te. Through its 6 Se, Te1 shares edges with 4 Ag and 6 Te. Through its 6 Se, Te2 shares edges with 2 Ag and 6 Te, and corners with 6 Ag.", "The relaxed crystal is itself among the listed phases, one from Alexandria.", "No lower state came from starting with parallel or opposed spins."], "on_the_method": {"known_error": "On compounds with a large volume per atom in our tests, it missed measured formation enthalpies by 0.06 eV per atom and volumes by 1.7% on average. Its competing phases and elements may have used any of our builds. Put on one zero, their energies agreed within 0.13 meV per atom in nine of ten, but about one magnetic run in fifty ended in another state."}}, "run_times": {"relaxation_and_ground_state": ["The learned potential PET-MAD, first guess at the structure, which DFT may not use (7 atoms): 12 s on 4 vCPUs (AMD EPYC).", "r²SCAN+rVV10 single point, 2 runs (7 atoms, 54 k-points, spin-polarised): 17 to 19 s each on 4 vCPUs (AMD EPYC).", "r²SCAN+rVV10 single point, 11 runs: from 6 s (7 atoms, 200 k-points, light settings) to 22 s (14 atoms, 100 k-points, spin-polarised, light settings) on 16 vCPUs (AMD EPYC), summing to 2.5 min.", "r²SCAN+rVV10 relaxation, 2 runs (7 atoms): 12 s (84 k-points, 7 steps) and 23 s (200 k-points, 8 steps) on 16 vCPUs (AMD EPYC).", "r²SCAN+rVV10 single point with band energies (7 atoms, 240 k-points, bands at 616 k-points): 18 s on 16 vCPUs (AMD EPYC).", "r²SCAN+rVV10 single point with density of states (7 atoms, 96 k-points, 768-point k-mesh for the density of states): 11 s on 16 vCPUs (AMD EPYC).", "r²SCAN+rVV10+SOC single point with density of states (7 atoms, 96 k-points, 768-point k-mesh for the density of states): 46 s on 16 vCPUs (AMD EPYC).", "Together these used 73 vCPU-minutes."]}}